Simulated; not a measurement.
{"formula": "Ba2PtSi", "space_group": "Amm2", "property": "band gap", "method": {"name": "HSE06, without phonons or spin–orbit coupling", "program": "dft", "known_error": "In our tests HSE06 closed several narrow gaps, of up to 0.3 eV, and an optical one of 0.75 eV. A zero can also be false where the real crystal has a lower symmetry."}, "values": {"band_gap_eV": 0.0, "band_gap_with_spin_orbit_eV": null}, "structure": {"cell": {"a": 4.523, "b": 5.129, "c": 10.826}, "sites": [["Ba", "2a", 0, 0, 0], ["Ba", "2b", 0.5, 0, 0.3012], ["Pt", "2a", 0, 0, 0.6917], ["Si", "2b", 0.5, 0, 0.6175]], "relaxed_in": "r²SCAN", "starting_structure": "a calculated one from the Alexandria database"}, "ground_state": {"method": "r²SCAN", "program": "dft", "energy_above_hull_meV_per_atom": 79, "band_gap_eV": 0.0, "band_gap_with_spin_orbit_eV": 0.0, "magnetic_order": "none"}, "notes_on_the_results": {"notes": ["HSE06 with spin–orbit coupling wasn't run, since so plain a metal would have no gap with it either."]}, "run_times": {"this_property": ["HSE06 single point with band energies (4 atoms, 162 k-points, bands at 14 k-points): 12 s on 16 vCPUs (AMD EPYC)."]}}